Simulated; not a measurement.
{"formula": "MnNi4", "space_group": "I4/m", "property": "surface energy and work function", "of": {"face": "(1 1 0)", "terminations": ["Mn, with Ni at 0.82 Å beneath it as cut", "Ni, with Ni at 0.77 Å, Ni at 1.54 Å and Ni at 2.31 Å beneath it as cut"]}, "method": {"name": "r²SCAN on a slab", "program": "dft", "known_error": "In our r²SCAN tests on four faces of Fe and Ni, work functions were 0.25 to 1.0 eV too low, and Fe's mean surface energy matched measurement; other magnets' are untested."}, "notes": ["The slab was started in the crystal's magnetic order, and no other was tried at the face.", "The surface stress is rough: in our test on one face of a metal, it went from 0.8 to 1.9 N/m with the mesh and the thickness.", "The moments are sizes, for each element's outermost atoms, however deep those lie. Each is within a sphere whose radius is about 0.4 of its atom's shortest bond, so a change in that bond at the face changes the value by that alone.", "The cut breaks 42.7 Mn–Ni (2.50 to 2.52 Å) and 28.5 Ni–Ni (2.53 to 2.54 Å) bonds per nm², for the two new faces together.", "The slab's two sides differ, so its energy and stress are their means, and any pair of numbers is in the order of the terminations.", "The slab is bare and stoichiometric. A learned potential (PET-OMat) chose its cut and starting positions, from which r²SCAN relaxed it, with its middle held. A reconstruction may have been missed, and no other thickness was tried.", "The remaining notes are on the crystal's structure and ground state.", "r²SCAN can give a metal moments that are too large, or that the real one lacks, and can choose the wrong order."], "values": {"mean_surface_energy_J_per_m2": 2.38, "work_function_eV": [3.71, 4.32], "mean_tensile_surface_stress_averaged_over_directions_N_per_m": 2.3, "outer_atoms_move_out_from_slab_middle_A": [{"Mn": 0.02}, {"Ni": -0.15}], "moment_within_spheres_of_topmost_atoms_μB": [{"Mn": 4.05, "Ni": 0.69}, {"Mn": 3.56, "Ni": 0.96}], "their_moment_within_spheres_in_the_crystal_μB": [{"Mn": 3.56, "Ni": 0.78}, {"Mn": 3.56, "Ni": 0.78}]}, "structure": {"cell": {"a": 5.593, "c": 3.552}, "sites": [["Mn", "2a", 0, 0, 0], ["Ni", "8h", 0.195, 0.4027, 0]], "relaxed_in": "r²SCAN", "starting_structure": "a calculated one from the Alexandria database", "slab": {"atoms": 15, "thickness_A": 11.9, "surface_cell": {"a": 3.55, "b": 4.34, "gamma": 65.8}}}, "ground_state": {"method": "r²SCAN", "program": "dft", "energy_above_hull_meV_per_atom": 54, "magnetic_order": "ferromagnetic"}, "notes_on_the_results": {"notes": ["Another cut of this face gives 2.45 J/m², as the mean of its two sides.", "Another cut of this face gives 2.44 J/m²."]}, "run_times": {"this_property": ["The learned potential PET-OMat, first guess at the structure, which DFT may not use (5 atoms): 10 s on 4 vCPUs (AMD EPYC).", "The learned potential PET-OMat, screening and relaxations of candidate slabs, 3 runs (at most 96 atoms): from 19 s (1 face) to 67 s (15 faces) on 16 vCPUs, summing to 1.9 min.", "r²SCAN relaxation in a fixed cell, 2 runs (spin-polarised, cell with vacuum, 4 steps): 54 s (25 atoms, 54 k-points) and 56 s (15 atoms, 121 k-points) on 16 vCPUs (AMD EPYC).", "r²SCAN single point (25 atoms, 117 k-points, spin-polarised, cell with vacuum): 84 s on 16 vCPUs (AMD EPYC).", "r²SCAN single point, 4 runs (spin-polarised): from 3.6 min (5 atoms, 4,352 k-points) to 7.0 min (15 atoms, 256 k-points, cell with vacuum) on 4 vCPUs (Intel Xeon), summing to 19 min.", "r²SCAN relaxation in a fixed cell, 4 runs (spin-polarised, cell with vacuum): from 82 s (30 atoms, 55 k-points, 4 steps) to 6.9 min (30 atoms, 54 k-points, 5 steps) on 16 vCPUs, summing to 14 min.", "r²SCAN single point, 6 runs (spin-polarised): from 56 s (30 atoms, 112 k-points, cell with vacuum) to 5.4 min (30 atoms, 117 k-points, cell with vacuum) on 16 vCPUs, summing to 16 min.", "r²SCAN single point (20 atoms, 169 k-points, spin-polarised, cell with vacuum): 9 s on one H100 GPU.", "Together these used 11 vCPU-hours and 9 s of an H100.", "These runs were for 6 cuts of its faces together."]}}